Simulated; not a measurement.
{"material": "amorphous SiO₂/largely crystalline HfO₂ with an oxide layer of 75% Rb and 25% Ge", "family": "dipole layers between amorphous silica and largely crystalline hafnia", "design": {"dopant": "Rb", "codopant": "Ge", "share": 25}, "added_cations_1e14_per_cm2": {"Ge": 1.81, "Rb": 5.44}, "method": "Learned potentials made this structure. NEP89 quenched the two films, and PET-MAD relaxed them, and then, with every mass set to 25 u, melted the middle of the stack at 5000 K, held it at 3200 K for 4.5 ps, cooled it to 1400 K in 9 ps and then to 100 K, and relaxed it. r²SCAN at 500 eV (PAW, Γ point, dipole correction) then relaxed it for up to 12 steps, towards 0.12 eV/Å. Atoms tagged 0 stayed where the potentials put them, and those tagged 2 moved as one body. The undoped stacks' and crystalline oxides' values were calculated beforehand in the DFT code, with the same PAW files. A threshold shift is the vacuum step of a blank, which is the same stack with a layer of HfO₂, less this stack's.", "check_against_measurements": "This method missed its check: for six elements, differences between mean shifts were 0.32 V off, where 0.25 was allowed and predicting no change gives 0.44. That supports a large change's direction, and not its size. The other quantities are unchecked. No measured shift was compared for Ge. No measured shift was compared for Rb.", "limits": "There is no silicon channel, gate metal or fixed charge, and the layer was put at the interface by hand. The potentials have no explicit long-range electrostatics. PET-MAD's energies favour large dipoles more than r²SCAN's do, so it probably exaggerates differences between layers. The slab's free faces can set its gap. The melt's height is fixed by an assumed volume for each oxide, which the added thickness mostly repeats.", "note": "This is one small glass. Its step scatters from glass to glass by 0.6 to 1.2 V, depending on the layer, so only the mean of many is a prediction. A state's shares are as the DFT code divides it among the atoms, and another division would give other shares.", "zero_of_the_shifts": "The blank only adds HfO₂ to HfO₂, which should shift nothing, yet its vacuum step lies 0.26 ± 0.05 V from that of the stack with no layer, for an unknown cause. So the zero of these shifts is unsure by about that much, and those from the blank were mostly more negative than the measured ones.", "threshold_shift_of_all_cells_V": {"mean": -1.638, "standard_error": 0.102, "cells": 123, "mean_from_the_stack_with_no_layer": -1.373}, "r2SCAN": {"vacuum_step_hafnia_less_silica_eV": 1.545, "slab_gap_eV": 2.785, "highest_filled_state_shares": {"Si": 0.0, "O": 0.95, "Hf": 0.05, "Rb": 0.0, "Ge": 0.0}, "lowest_empty_state_shares": {"Si": 0.31, "O": 0.68, "Hf": 0.0, "Rb": 0.01, "Ge": 0.0}, "threshold_shift_V": -3.377, "largest_force_left_eV_per_angstrom": 0.112, "dopants": {"Ge": {"effective_coordination_number": 4.1, "oxygen_bond_angstrom": 1.79, "share_of_its_oxygens_on_Si": 0.33, "share_of_its_oxygens_on_Hf": 0.56}, "Rb": {"effective_coordination_number": 5.9, "oxygen_bond_angstrom": 2.857, "share_of_its_oxygens_on_Si": 0.61, "share_of_its_oxygens_on_Hf": 0.39}}, "Si_O_Si_bridges": 45, "oxygens_on_one_Si": 6, "O_O_bonds": 0}, "structure_from_the_learned_potentials": {"cell_angstrom": [10.5, 10.5, 29.0], "elements": "Si O O O O Si O Si O O O O O O O O Si O O O O Si Si O Si Si Si Si O O O O O O O O O Si O O O Si Si O O O Si O Si Si Si Si O O Si O O O O O O O Si Si O O Si Si O Si O O Hf O O O Hf O O Hf O Hf Hf Hf O O O Hf Hf Hf O O O O O O O O O O O Hf O Hf Hf O O O Hf Hf O Hf O Hf O O O O O Hf Hf O O O O O Hf O O O O Hf Hf O Hf O O O O O O O Hf Hf Rb O O O Rb O Ge Rb O O Rb O Ge Rb Rb", "tags": "111110011001101000000000011101110111111111001001100110110110101100000001212111111121211212121212122122221121111111212222212221112212211122221222111111111111111", "positions_angstrom": [[1.671, 8.635, 12.655], [6.301, 3.838, 11.52], [8.485, 10.244, 13.003], [8.201, 5.604, 11.266], [4.11, 0.212, 10.211], [8.188, 0.898, 6.701], [1.486, 5.811, 5.052], [2.742, 0.465, 11.022], [0.432, 3.482, 11.002], [5.612, 6.841, 7.049], [10.018, 4.666, 8.312], [8.396, 3.291, 10.02], [10.07, 1.457, 14.292], [2.063, 1.444, 7.672], [8.622, 9.229, 10.414], [3.98, 1.221, 5.724], [5.26, 0.381, 6.294], [0.76, 6.857, 7.368], [5.217, 0.581, 7.895], [10.128, 4.132, 5.805], [8.543, 2.496, 7.028], [6.962, 6.324, 7.847], [1.515, 7.2, 5.961], [6.756, 0.891, 5.889], [4.861, 9.972, 9.003], [1.594, 5.977, 11.296], [9.782, 2.516, 10.381], [9.04, 1.291, 13.05], [9.312, 0.175, 5.727], [2.523, 1.985, 11.525], [0.109, 6.15, 11.897], [2.44, 4.724, 11.884], [3.102, 7.544, 6.175], [0.19, 9.09, 12.036], [5.178, 2.274, 13.518], [2.626, 9.936, 12.246], [6.213, 9.371, 9.64], [0.408, 2.756, 14.976], [1.611, 0.022, 9.907], [10.313, 1.69, 9.07], [6.688, 5.369, 9.206], [6.389, 3.16, 13.076], [1.259, 4.335, 5.766], [4.125, 8.691, 8.31], [1.535, 5.797, 9.649], [7.865, 5.227, 6.982], [2.407, 1.551, 6.042], [8.981, 5.486, 13.911], [9.086, 6.145, 12.505], [0.943, 5.465, 8.189], [9.067, 4.085, 7.06], [7.697, 9.185, 9.063], [7.826, 2.315, 13.143], [0.387, 9.993, 7.591], [9.075, 9.098, 12.016], [1.506, 2.458, 16.134], [1.448, 0.438, 5.346], [9.665, 1.404, 11.552], [8.542, 7.704, 12.606], [7.754, 7.709, 8.28], [6.694, 4.388, 14.132], [8.077, 10.421, 8.046], [7.352, 4.5, 10.474], [1.68, 3.276, 12.062], [0.643, 8.482, 5.409], [5.111, 9.277, 5.97], [0.287, 9.986, 5.968], [4.492, 8.036, 6.853], [2.027, 2.975, 5.308], [0.948, 0.635, 8.592], [1.867, 4.512, 7.269], [1.29, 3.175, 13.613], [8.468, 9.668, 22.409], [7.774, 5.837, 16.357], [4.587, 9.661, 23.896], [8.734, 2.608, 20.232], [10.043, 0.919, 19.784], [8.688, 9.687, 20.29], [8.678, 0.821, 18.273], [2.258, 6.006, 18.497], [6.188, 4.416, 18.225], [4.919, 7.909, 19.863], [0.633, 0.906, 23.506], [2.135, 9.744, 18.766], [7.352, 0.919, 22.126], [8.729, 7.972, 18.309], [8.735, 6.172, 20.215], [5.884, 0.914, 23.52], [7.494, 6.048, 18.405], [3.225, 6.152, 22.415], [3.441, 9.711, 20.338], [1.778, 9.654, 23.934], [3.409, 4.176, 18.355], [4.587, 6.155, 23.897], [3.469, 6.252, 20.132], [1.779, 6.151, 23.934], [3.66, 6.412, 16.919], [7.032, 6.167, 23.948], [1.782, 2.652, 23.933], [0.767, 6.134, 20.017], [4.637, 4.411, 21.932], [0.635, 7.904, 23.511], [4.633, 0.909, 21.934], [0.634, 4.404, 23.51], [1.981, 2.602, 18.22], [6.019, 9.598, 20.063], [4.59, 2.663, 23.889], [3.521, 2.603, 20.311], [7.452, 2.659, 18.35], [10.151, 7.842, 19.799], [7.468, 2.968, 16.328], [4.804, 0.957, 19.738], [3.834, 8.649, 18.191], [10.118, 4.41, 19.782], [9.88, 0.918, 21.922], [6.202, 0.774, 18.132], [9.884, 7.912, 21.927], [4.637, 7.903, 21.937], [9.837, 9.667, 23.88], [5.884, 4.414, 23.522], [8.47, 6.167, 22.415], [6.006, 6.214, 19.943], [7.355, 7.915, 22.129], [7.033, 2.665, 23.942], [7.03, 9.665, 23.939], [0.686, 9.628, 20.158], [4.86, 4.314, 19.774], [8.726, 4.359, 18.376], [2.106, 0.904, 22.118], [9.838, 6.162, 23.888], [0.895, 0.741, 18.205], [8.468, 2.668, 22.411], [3.223, 9.655, 22.417], [3.385, 0.989, 18.245], [7.479, 9.678, 18.677], [6.167, 7.843, 17.934], [9.882, 4.416, 21.926], [2.111, 7.902, 22.125], [7.355, 4.421, 22.131], [2.107, 4.403, 22.12], [0.747, 2.656, 19.832], [9.84, 2.664, 23.882], [5.886, 7.911, 23.524], [3.223, 2.655, 22.412], [4.552, 3.889, 15.856], [2.269, 7.424, 11.627], [6.017, 2.606, 19.907], [1.703, 8.33, 14.168], [6.648, 0.479, 15.268], [0.954, 4.527, 18.088], [8.096, 4.409, 15.363], [5.436, 6.909, 13.327], [5.001, 8.673, 15.4], [9.832, 3.817, 15.494], [0.359, 8.183, 9.528], [1.246, 7.91, 18.271], [4.664, 7.847, 16.826], [10.42, 6.996, 15.828], [3.098, 0.297, 14.934]]}, "structure_after_r2SCAN": {"cell_angstrom": [10.5, 10.5, 29.0], "elements": "Si O O O O Si O Si O O O O O O O O Si O O O O Si Si O Si Si Si Si O O O O O O O O O Si O O O Si Si O O O Si O Si Si Si Si O O Si O O O O O O O Si Si O O Si Si O Si O O Hf O O O Hf O O Hf O Hf Hf Hf O O O Hf Hf Hf O O O O O O O O O O O Hf O Hf Hf O O O Hf Hf O Hf O Hf O O O O O Hf Hf O O O O O Hf O O O O Hf Hf O Hf O O O O O O O Hf Hf Rb O O O Rb O Ge Rb O O Rb O Ge Rb Rb", "tags": "111110011001101000000000011101110111111111001001100110110110101100000001212111111121211212121212122122221121111111212222212221112212211122221222111111111111111", "positions_angstrom": [[1.578, 8.606, 12.682], [6.129, 3.72, 11.242], [8.294, 10.113, 12.833], [8.105, 5.541, 11.039], [4.083, 0.181, 10.215], [8.188, 0.898, 6.701], [1.486, 5.811, 5.052], [2.714, 0.432, 11.044], [0.317, 3.431, 10.85], [5.612, 6.841, 7.049], [10.018, 4.666, 8.312], [8.294, 3.239, 9.82], [9.806, 1.318, 14.084], [2.063, 1.444, 7.672], [8.655, 9.165, 10.329], [3.98, 1.221, 5.724], [5.26, 0.381, 6.294], [0.76, 6.857, 7.368], [5.217, 0.581, 7.895], [10.128, 4.132, 5.805], [8.543, 2.496, 7.028], [6.962, 6.324, 7.847], [1.515, 7.2, 5.961], [6.756, 0.891, 5.889], [4.861, 9.972, 9.003], [1.526, 5.927, 11.298], [9.663, 2.47, 10.252], [8.789, 1.179, 12.852], [9.312, 0.175, 5.727], [2.382, 1.943, 11.481], [0.003, 6.052, 11.788], [2.322, 4.639, 11.855], [3.102, 7.544, 6.175], [0.125, 9.06, 11.989], [4.863, 2.053, 13.056], [2.562, 9.875, 12.236], [6.218, 9.376, 9.627], [0.056, 2.639, 14.799], [1.599, 0.008, 9.893], [10.27, 1.665, 8.964], [6.554, 5.333, 9.096], [6.094, 2.971, 12.764], [1.259, 4.335, 5.766], [4.125, 8.691, 8.31], [1.553, 5.794, 9.635], [7.865, 5.227, 6.982], [2.407, 1.551, 6.042], [8.675, 5.288, 13.657], [8.96, 6.007, 12.327], [0.943, 5.465, 8.189], [9.067, 4.085, 7.06], [7.692, 9.177, 9.039], [7.528, 2.132, 12.867], [0.387, 9.993, 7.591], [9.021, 8.996, 11.933], [1.173, 2.32, 15.89], [1.448, 0.438, 5.346], [9.474, 1.34, 11.383], [8.488, 7.589, 12.475], [7.754, 7.709, 8.28], [6.345, 4.179, 13.823], [8.077, 10.421, 8.046], [7.23, 4.419, 10.309], [1.502, 3.219, 11.975], [0.643, 8.482, 5.409], [5.111, 9.277, 5.97], [0.287, 9.986, 5.968], [4.492, 8.036, 6.853], [2.027, 2.975, 5.308], [0.948, 0.635, 8.592], [1.867, 4.512, 7.269], [0.938, 3.147, 13.457], [7.797, 9.43, 21.963], [7.24, 5.656, 15.964], [3.916, 9.423, 23.449], [8.059, 2.352, 19.772], [9.413, 0.68, 19.355], [8.041, 9.448, 19.848], [8.067, 0.553, 17.817], [1.622, 5.781, 18.057], [5.596, 4.184, 17.799], [4.258, 7.684, 19.424], [-0.038, 0.669, 23.06], [1.498, 9.508, 18.329], [6.682, 0.681, 21.68], [8.106, 7.759, 17.86], [8.092, 5.957, 19.774], [5.213, 0.676, 23.073], [6.875, 5.821, 18.024], [2.554, 5.914, 21.969], [2.796, 9.444, 19.89], [1.107, 9.416, 23.487], [2.847, 4.009, 17.92], [3.916, 5.918, 23.451], [2.822, 6.05, 19.676], [1.108, 5.914, 23.488], [3.024, 6.213, 16.459], [6.361, 5.93, 23.501], [1.111, 2.415, 23.487], [0.13, 5.922, 19.584], [3.966, 4.174, 21.486], [-0.036, 7.667, 23.064], [3.962, 0.671, 21.488], [-0.037, 4.166, 23.063], [1.473, 2.388, 18.042], [5.374, 9.365, 19.616], [3.919, 2.426, 23.442], [2.815, 2.361, 19.818], [6.832, 2.411, 17.997], [9.517, 7.618, 19.373], [6.962, 2.708, 15.954], [4.192, 0.694, 19.308], [3.218, 8.464, 17.713], [9.5, 4.182, 19.367], [9.209, 0.681, 21.476], [5.587, 0.566, 17.709], [9.213, 7.675, 21.48], [3.966, 7.666, 21.491], [9.166, 9.43, 23.434], [5.213, 4.176, 23.075], [7.799, 5.93, 21.969], [5.365, 5.983, 19.532], [6.684, 7.678, 21.683], [6.362, 2.427, 23.495], [6.359, 9.428, 23.492], [0.045, 9.39, 19.717], [4.258, 4.127, 19.343], [8.116, 4.135, 17.959], [1.435, 0.666, 21.672], [9.168, 5.924, 23.442], [0.306, 0.563, 17.827], [7.797, 2.431, 21.964], [2.552, 9.417, 21.97], [2.799, 0.714, 17.829], [6.853, 9.438, 18.252], [5.532, 7.574, 17.528], [9.211, 4.178, 21.48], [1.44, 7.665, 21.679], [6.684, 4.183, 21.685], [1.436, 4.166, 21.674], [0.084, 2.417, 19.523], [9.17, 2.426, 23.436], [5.215, 7.674, 23.078], [2.552, 2.418, 21.965], [3.98, 3.774, 15.416], [2.169, 7.365, 11.687], [5.344, 2.382, 19.494], [1.457, 8.353, 14.196], [6.246, 0.264, 14.888], [0.374, 4.245, 17.76], [7.66, 4.158, 15.143], [5.709, 6.779, 13.259], [4.574, 8.447, 15.007], [9.392, 3.611, 15.285], [0.431, 8.186, 9.53], [0.61, 7.681, 17.823], [4.056, 7.623, 16.387], [9.67, 7.256, 15.471], [2.827, 0.23, 14.988]]}, "run_times": ["melt and quench of 2 cells with the learned potential PET-MAD, 64 runs (159 atoms): 2,054 to 6,371 s each on 4 vCPUs (AMD EPYC, Intel Xeon).", "r²SCAN relaxation, 125 runs (159 atoms): 105 to 773 s each on 16 vCPUs (AMD EPYC, Intel Xeon).", "HSE06 single point, 4 runs (159 atoms): 440 to 1,208 s each on 16 vCPUs (AMD EPYC, Intel Xeon)."]}